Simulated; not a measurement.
{"defect": "a dangling bond on Si, backed by one Ge, one O and one Si", "passivant": "B in place of the Si", "place": "0.6 Å into the Si₀.₇₅Ge₀.₂₅ from interface 1, the upper (001) face of Si₀.₇₅Ge₀.₂₅ under SiO₂", "stack": "HfO₂/SiO₂ on Si₀.₇₅Ge₀.₂₅(001)", "series": ["one dangling bond's passivants (at H102, a dangling bond on Si, backed by one Ge, one O and one Si) in a stack of HfO₂/SiO₂ on Si₀.₇₅Ge₀.₂₅(001), by the passivant", "B in place of the Si on the dangling bonds in a stack of HfO₂/SiO₂ on Si₀.₇₅Ge₀.₂₅(001)", "B in place of the X (X is the site's own atom), at the dangling bond that H102 leaves in a stack of HfO₂/SiO₂ on Si(001), and in stacks of the same bonding, by the channel's share of Ge"], "model": "The clean cell has 289 atoms and is 10.9 × 10.9 Å in the plane. It repeats 16 Å of Si₀.₇₅Ge₀.₂₅, 6 Å of amorphous SiO₂, 10 Å of amorphous HfO₂ and 6 Å of amorphous SiO₂, with no vacuum. The cell is a periodic stack of 16 Å of Si₀.₇₅Ge₀.₂₅(001), at Si's r²SCAN lattice in the plane, and 10 Å of amorphous HfO₂, of about 9.5 g/cm³, with 6 Å of amorphous SiO₂ between them on each side. The alloy is ordered, and its outermost plane on each face is all Si. The channel's two faces have 24 Si–O and 4 Si–H bonds, and 2 Si–Si between their own atoms. The film has just enough oxygen to close every shell. The learned potentials NEP89 and PET-MAD melted the film and cooled it over about 160 ps, with restraints that kept the faces' chosen bonds, the layers and a small dipole, and kept it from crystallising. It was chosen from several such quenches for a clean gap and a weak field in the channel, in r²SCAN, as HfO₂/SiO₂ on Si(001), whose elements were then changed. r²SCAN made and undid 12 defects in it, to let it settle, and relaxed its atoms and its period. A real interface has many local structures, and this is only one model.", "method": "Plane-wave PAW DFT in our DFT code, with waves that fade out about a cutoff of 510 eV and end at 561, the one k-point (¼, ¼, ¼) and 0.01 eV of Gaussian smearing. The meta-GGA r²SCAN and the screened hybrid HSE06 each relaxed all the atoms, at a fixed lattice. The learned potential PET-MAD, which knows no charge, relaxed 12 starts of the bare defect and 15 with the passivant, and proposed their forms. Rough neutral single points, and then the relaxed states' orbitals, suggested which charges could be stable with the Fermi level between about -1.6 and 2.5 eV on HSE06's scale below. No charge past ±4 was tried, nor past ±2 in a cell that differs from the clean one only by an O atom or an added H. r²SCAN relaxed the likeliest forms, and any that were built by rule, with the charge +1, 0 or −1 when bare and +2, +1, 0, −1 or −2 with the passivant. HSE06 relaxed the lowest of them, and further starts. Each charge's lowest state was then solved again with a free spin and a search for lower electronic states. A charge counts only if it stays at the defect, and its periodic images are removed by this study's own solution of Komsa and Pasquarello's model for layered dielectrics. The single points are only of the charges that HSE06 holds. So small a cell can't show a shallow level. A layer's band edges are calculated apart, in the same functional on a k-mesh, and lined up by the potential at its inner atoms. They are the bulk material's, and lack a thin layer's confinement, though a monolayer's are those of the lone sheet. A crystal's have r²SCAN's shift from spin–orbit coupling, which nothing else has, and a glass's lie in the tails of its bands. No energy has vibrations or temperature.", "known_errors": "Against 10 measured activation energies of H₂'s reaction with dangling bonds and of the H's loss, with zero-point terms, HSE06 was 0.35 eV off on average (16% of their size). That missed our marks, but beat predicting no change between like cases. The others' mean misses were: HISS 0.36 eV (17%), r²SCAN 0.39 eV (18%). At the Si and Ge of a channel, its barriers counted from H₂ in the gas were on average 0.33 eV too low (21%), and its energies to free an H atom 0.48 eV too high (18%). Some of the measured barriers count from H₂ dissolved in the oxide, which could move that first error by 0.1 eV (6%) either way. Those are all in Si, SiGe, SiC or SiO₂, and no other material's, passivant's or step's energy was checked. r²SCAN's anharmonic X–H stretches were on average 2.6% from 12 measured ones, some of them on free surfaces. That failed our check, as it did no better between like cases than predicting no change. Against 10 measured levels of dangling bonds at Si and SiC under SiO₂, HSE06 was 0.58 eV off on average (28% of the gap). That failed our check, as it did no better between like cases than predicting no change. On Si its +1/0 levels were on average 0.31 eV too low (28%), and its 0/−1 levels 0.13 eV too high (12%). On SiC those of a C adatom over a second-layer C, which may not be the measured centre, were 2.01 eV too high (62%). Against 46 measured levels of main-group defects in bulk crystals, placed in the middle of such stacks' channels, HSE06 gave a value for 43, and was 0.13 eV off on average (7% of the gap). That missed our marks, but beat predicting no change between like cases. Against 24 measured levels of transition metals placed likewise, HSE06 was 0.18 eV off on average (13% of the gap). That passed our check. Against 9 measured levels in insulators, which are less surely assigned, HSE06 gave a value for 7, and was 0.54 eV off on average (8% of the insulator's calculated gap), mostly too low. That missed our marks, but beat predicting no change between like cases. Against 36 measured valence offsets at insulators, HSE06 was 0.73 eV off on average (36% of their size), mostly too low. That missed our marks, but beat predicting no change between like cases. HSE06's isotropic hyperfine couplings were a median of 22% from 9 measured ones. That missed our marks, but beat predicting no change between like cases. This stack's HSE06 barrier for holes from amorphous HfO₂ into amorphous SiO₂, as a mean over its interfaces, is 0.54 eV (53%) under the median of 2 laboratories' measurements. A 4×4 k-mesh moved r²SCAN's formation energies of seven defects by up to 0.03 eV (about 1%) in a stack on Si that is 12 Å wide, and a Si vacancy's by 0.18 eV (about 5%) in one of 11 Å. The search for forms had one round unless the method says two, and it can miss a lower one, above all in a glass. After one round, a harder search put some charge over 0.1 eV lower in r²SCAN in 18 of 70 random defects, by 0.55 eV on average (19% of those formation energies) and up to 1.3. After two, a third round did so in 8 of 50 others, by 0.47 eV on average (23% of those formation energies) and up to 1.0. A state with fewer than two unpaired electrons had our DFT code's light search for lower electronic states, and its standard one lowered none of 180 such states. In 139 defects, VASP's r²SCAN levels on the same structures differed by 0.02 eV on average (0.8% of the first layer's HSE06 gap). In 73 cases drawn at random, a wider search from another seed found a passivated form over 0.1 eV lower in r²SCAN for 21, by up to 3.44 eV (74% of its binding energy). In 69 cases, VASP's r²SCAN binding energy on the same structures differed by 0.03 eV on average (0.5%).", "notes": ["Bare: At a level outside the gap of Si₀.₇₅Ge₀.₂₅, one of the two charges would in time give its carrier to those bands. It stays at the defect here, since this thin cell's gap is wider or its own atoms hold it.", "With the passivant: None of the other charges that were tried gave HSE06 a deep level in that range. This cell can't show a shallow level."], "conventions": "Edges, levels and orbitals count from each functional's own valence edge of Si₀.₇₅Ge₀.₂₅, where that layer comes nearest to the bare defect. A built-in field makes that edge vary with depth, which moves any energy that changes the charge. A binding energy is what it takes to remove the passivant, and a reaction energy is negative where passivation gives energy off. A solid element has its r²SCAN structure, a dense k-mesh, and no spin unless it's Cr, Mn, Fe, Co or Ni. An energy at an edge or at mid-gap has the Fermi level there in Si₀.₇₅Ge₀.₂₅, and each defect in its lowest held charge. Atoms keep their numbers in the clean stack, added ones follow those, and z runs across the layers. Each near atom is at its periodic image nearest the defect, so a bond may cross the cell's edge. An IAO charge is an atom's charge in our DFT code's intrinsic atomic orbitals.", "band_edges_eV": {"HSE06": {"Si₀.₇₅Ge₀.₂₅": {"valence": 0.0, "conduction": 0.91}, "amorphous SiO₂": {"valence": -4.22, "conduction": 3.25}, "amorphous HfO₂": {"valence": -3.46, "conduction": 2.1}}, "HISS": {"Si₀.₇₅Ge₀.₂₅": {"valence": 0.0, "conduction": 1.17}, "amorphous SiO₂": {"valence": -4.73, "conduction": 3.81}, "amorphous HfO₂": {"valence": -3.91, "conduction": 2.45}}, "TASK": {"Si₀.₇₅Ge₀.₂₅": {"valence": 0.0, "conduction": 0.84}, "amorphous SiO₂": {"valence": -3.99, "conduction": 4.51}, "amorphous HfO₂": {"valence": -3.19, "conduction": 2.13}}, "r²SCAN": {"Si₀.₇₅Ge₀.₂₅": {"valence": 0.0, "conduction": 0.57}, "amorphous SiO₂": {"valence": -3.6, "conduction": 2.76}, "amorphous HfO₂": {"valence": -2.92, "conduction": 1.52}}, "G₀W₀ from HSE06, in the bulk crystal, on HSE06's scale, with no like correction to the defect's levels": {"known_error": "G₀W₀'s edges aren't shown to be better than the hybrids'. It has no vertex terms or vibrations, its gap of Si is 1.41 eV, or 26% over the 1.12 measured at room temperature, and a start from r²SCAN made seven crystals' gaps 6 to 15% narrower.", "Si₀.₇₅Ge₀.₂₅": {"valence": -0.55, "conduction": 0.63}}}, "reaction_energy_at_mid-gap_eV": {"exchanging atoms with α-rhombohedral B and Si": {"HSE06": -0.41, "HISS": -0.33, "r²SCAN": -0.32}}, "effect on the gap of Si₀.₇₅Ge₀.₂₅": {"bare, it has a deep level in the gap; with the passivant, it is neutral across the gap": ["HSE06", "HISS"], "bare, it is neutral across the gap; with the passivant, it is neutral across the gap": ["r²SCAN"]}, "lowest_held_charges_as_the_Fermi_level_rises_through_that_gap": {"bare": {"HSE06": ["+1", "0"], "HISS": ["+1", "0"], "TASK": ["+1", "0"], "r²SCAN": ["0"]}, "passivated": {"HSE06": ["0"], "HISS": ["0"], "r²SCAN": ["0"]}}, "charge_transition_levels_eV": {"bare": {"+1/0": {"HSE06": 0.27, "HISS": 0.34, "TASK": 0.04, "r²SCAN": 0.0}, "0/−1": {"HSE06": 1.13, "HISS": 1.44, "TASK": 1.08, "r²SCAN": 0.88}}, "passivated": "No deep level was found."}, "agreement_of_the_functionals": {"all_give_the_reaction_with_the_elements_one_sign": true, "all_give_one_effect_on_the_gap": false}, "bare_at_mid-gap_in_HSE06": [{"charge": "0", "net_spin_moment_mu_B": 1, "atoms": [{"atom": "Si91", "bonds_angstrom": {"O97": 1.659, "Si88": 2.324, "Ge81": 2.35}, "bond_angles_degrees": [107.1, 107.1, 111.8], "iao_charge": 0.54, "iao_charge_in_the_clean_stack": 0.69}], "largest_move_of_a_host_atom_angstrom": {"within 5 Å": 0.07, "beyond": 0.04}, "hirshfeld_spins": {"Si91": 0.55}, "hyperfine_couplings_MHz": [{"atom": "Si91", "isotope": "Si-29", "isotropic": -497.6, "principal_values": [-629.7, -433.1, -430.0]}, {"atom": "Si88", "isotope": "Si-29", "isotropic": -38.7, "principal_values": [-53.3, -32.5, -30.4]}, {"atom": "O97", "isotope": "O-17", "isotropic": -26.3, "principal_values": [-39.0, -20.3, -19.7]}, {"atom": "Ge81", "isotope": "Ge-73", "isotropic": -16.2, "principal_values": [-21.7, -13.9, -13.0]}], "localised_orbitals": [{"eV": -0.12, "spin": "up", "filling": 1.0, "share_on_the_near_atoms": 0.64, "largest_shares": {"Si91": 0.31, "Si88": 0.07, "Ge81": 0.06}}], "included_correction_for_periodic_images_eV": 0.0}], "passivated_in_HSE06": [{"charge": "0", "net_spin_moment_mu_B": 0, "atoms": [{"atom": "B290", "bonds_angstrom": {"O97": 1.354, "Si88": 2.042, "Ge81": 2.081}, "bond_angles_degrees": [117.2, 118.9, 121.2], "iao_charge": 0.05}], "new_bonds_angstrom": {"Ge81–B290": 2.08, "Si88–B290": 2.04, "O97–B290": 1.35}, "largest_move_of_a_host_atom_angstrom": {"within 5 Å": 0.25, "beyond": 0.08}, "included_correction_for_periodic_images_eV": 0.0, "near_atoms_angstrom": {"B290": [0.0, 0.0, 0.0], "O97": [-0.8, -0.84, 0.7], "Si88": [-0.78, 1.75, -0.7], "Ge81": [1.74, -0.8, -0.81], "Si94": [-1.92, -2.04, 0.39], "Ge80": [-2.26, 0.49, -2.16], "Ge73": [0.49, -2.3, -2.27], "O129": [-0.42, 0.95, 3.23], "Si96": [-2.31, 2.81, 0.78], "Si70": [-0.89, -0.88, -3.55], "O272": [1.44, -0.98, 3.35], "Si90": [2.9, -2.45, 0.39], "Si85": [-3.65, -0.88, -0.72], "Si75": [0.49, 3.15, -2.13], "Si86": [-0.82, -3.69, -0.81], "Si76": [3.22, 0.54, -2.09], "Si217": [-0.01, -0.46, 3.91]}}], "charges_tried_and_not_held_with_the_passivant": {"r²SCAN": {"+2": "a hole lay in the stack's own filled states, wholly or in part", "−1": "an electron lay in the stack's own empty states, wholly or in part", "−2": "an electron lay in the stack's own empty states, wholly or in part"}}, "run_times": ["r²SCAN relaxation in our DFT code, 14 runs (288 to 289 atoms): 182 to 681 s each on 16 vCPUs (AMD EPYC, AMD EPYC 9755, AMD EPYC 9R45, Intel Xeon, Intel Xeon 6975P-C).", "search of the defect's forms with the learned potential PET-MAD, 2 runs (288 atoms): 265 to 308 s each on 16 vCPUs (AMD EPYC).", "r²SCAN single point with a search for lower states in our DFT code, 6 runs (288 to 289 atoms): 191 to 460 s each on 32 vCPUs (AMD EPYC, Intel Xeon).", "r²SCAN rough single points on the proposed forms in our DFT code, 4 runs (288 atoms): 79 to 288 s each on 16 vCPUs (AMD EPYC, Intel Xeon, Intel Xeon 6975P-C).", "r²SCAN relaxation in our DFT code, 6 runs (288 atoms): 171 to 1,724 s each on 32 vCPUs (AMD EPYC, AMD EPYC 9755, Intel Xeon).", "HSE06 relaxation in our DFT code, 3 runs (288 to 289 atoms): 410 to 2,510 s each on 32 vCPUs (AMD EPYC, Intel Xeon).", "HSE06 single point with a search for lower states in our DFT code, 4 runs (288 to 289 atoms): 72 to 87 s each on one H200.", "HSE06 relaxation in our DFT code, 3 runs (288 atoms): 29 to 52 s each on one H200.", "HISS single point with a search for lower states in our DFT code, 3 runs (288 atoms): 103 to 119 s each on one H200.", "HISS single point with a search for lower states in our DFT code, 2 runs (288 to 289 atoms): 105 to 115 s each on one H100.", "TASK single point with a search for lower states in our DFT code, 4 runs (288 to 289 atoms): 222 to 426 s each on 32 vCPUs (AMD EPYC).", "HSE06 single point with a search for lower states in our DFT code (288 atoms): 80 s on one H100."]}